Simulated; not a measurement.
{"film": "amorphous In–Zn oxide (In:Zn = 1:2)", "defect": "an oxygen vacancy", "method": "Plane-wave PAW DFT in VASP 6.6.1, with the potentials In_d, Ga_d_GW, Zn, O and H, at 450 eV, in a periodic amorphous cell of about 72 metal atoms, made self-consistent at the one k-point (¼, ¼, ¼). Each run begins with a rough one in PBEsol, which in a charged cell gives a BRMIX warning, as it starts from neutral atoms. Every run is a single point at a structure that r²SCAN relaxed in our DFT code, in a cell that a learned potential had quenched. A defect's structure is a minimum from a search about one site. It needn't be the lowest there, nor its charge the stable one. The cell has one defect for about 100 O, and a uniform background cancels any charge. Its O are matched to the perfect film's by the least movement, which also names any vacant site, and a distance from the defect is from the nearest of that site and its H. r²SCAN and LAK are meta-GGAs, and HSE06 is a screened hybrid. A quadrupole coupling, as NMR sees it, is C_Q = eQV_zz/h, where V_zz is the largest principal value in size of the electric field gradient at the nucleus, with the atoms at rest and no spin. η is that tensor's asymmetry, from 0 to 1, and near 1 the sign of C_Q means little. Q is 2.85783 for ²H, −25.58 for ¹⁷O, 772 for ¹¹⁵In, 107 for ⁷¹Ga and 122 for ⁶⁷Zn, in mb (Pyykkö, Mol. Phys. 116, 1328, 2018), the last good to 8%. The cores are frozen, so their polarisation is left out. The atoms described are any H, any hydroxyl's O, the nearest metal to any H on metal and, where electrons are trapped, the nearby metal or pair of metals whose spheres gain most s electrons in r²SCAN. Beside an H, those must also match the metals that hold the electrons in our DFT code. If that leaves no O or no metal, the most changed one is added, which is that within 4 Å whose 1s level the defect moves most, up or down. In, Ga and Zn count as bonded to O within 2.65, 2.35 and 2.5 Å, and to H within 2.45, 2.2 and 2.25, and H to O within 1.3.", "film's_making": "The film is modelled by 7 cubic, periodic and stoichiometric cells of 156 atoms, with no surface and no hydrogen of their own. A learned potential cooled each from a melt, at 10 K/ps from 1,900 to 700 K, at no pressure. 1 more of this film's cells was dropped for beginning to crystallise. r²SCAN relaxed the cells to zero pressure, though a cube keeps a shear stress of about 1 GPa, and aged them: it put a vacancy (neutral, and +2) or a proton at each O, or a hydride beside each metal atom, relaxed, undid that and relaxed again, and kept any form that was over 0.04 eV lower with no O–O or metal–metal bond. A wider search can still find lower ones. A sputtered or ALD film isn't made so, and its structure may differ.", "known_errors": "Against PySCF's r²SCAN with all electrons in 11 small molecules, the gradients at In, Ga and Zn were on average 10 to 12% too small with the usual potentials, and 2 to 4% with semicore ones, which free the next s and p shells. With either they were about 4% too small at O, and 3% too large at H. In four cells of amorphous InGaZnO₄, semicore potentials raised In's by 10%, Ga's by 9% and Zn's by 4%. No value here is corrected for that. In five defects' cells with the usual potentials, a cutoff of 600 eV or four k-points moved an element's in r²SCAN by under 1% on average. No larger cell was tried, and no second code has repeated a film.", "lab_check": "Against seven measured couplings of Zn, Ga and O in crystalline oxides and hydroxides, r²SCAN's median miss was 20%, which misses our bar of 15%, LAK's 20% and HSE06's 18%. r²SCAN's were 20 to 26% too small at three Ga, 43% at the one Zn, and up to 17% too large at three O. With semicore potentials, which we tried afterwards, its median miss was 18%. We found none at In or H, or in a film.", "series": "Quadrupole couplings: oxygen vacancies in amorphous In–Zn oxide (In:Zn = 1:2)", "cell": {"name": "cell 1, site 154", "atoms_with_no_defect": "In24 Zn48 O84", "side_Å": 12.46, "film's_density_g/cm³": 6.17}, "charge": "0", "metals_about_the_vacant_site_in_the_perfect_film": "In2Zn2", "atoms_within_4_Å_of_the_defect_or_described_below,_by_their_numbers_in_this_cell,_xyz_in_Å": "the vacant site: 0.00 0.00 0.00; Zn 66: 1.30 -0.89 -0.55; In 14: -0.77 0.95 -1.27; In 4: 1.20 1.27 1.17; O 114: 0.90 -2.19 0.84; O 92: -2.58 0.89 -0.10; Zn 38: -0.97 -2.60 0.81; O 85: 2.88 -0.10 0.34; O 95: 0.57 0.24 2.97; O 99: 0.54 0.95 -2.99; O 84: -0.20 2.88 1.42; O 139: 1.67 2.68 -0.68; O 115: -1.77 -0.51 -2.65; O 72: 1.70 -1.46 -2.38; Zn 24: -2.21 2.48 1.04; Zn 45: -3.34 -0.61 0.88; Zn 33: 0.04 -0.90 -3.43; O 113: -2.70 -2.31 0.11; O 126: -1.22 -1.97 2.75; O 125: -1.19 3.05 -1.56; Zn 65: -1.59 0.00 3.28; In 15: 0.91 -1.94 2.96; Zn 54: -2.49 -2.14 -1.87", "about_this_form": ["In r²SCAN this form's highest filled level lies over the conduction edge or within 0.3 eV of it, so in a larger cell the band may take its electrons."], "nuclei": [{"nucleus": "¹⁷O of atom 114", "is": "the most changed O within 4 Å", "neighbours_(and_how_many_O_each_metal_has)": "Zn at 1.92 Å (4 O), Zn at 1.94 Å (3 O), Zn at 2.05 Å (4 O), In at 2.14 Å (6 O)", "from_the_defect_Å": 2.52, "in_the_perfect_film": "Zn at 1.94 Å (4 O), Zn at 1.95 Å (4 O), Zn at 1.96 Å (4 O), In at 2.12 Å (6 O)", "moved_from_there_Å": 0.15, "in_the_perfect_film_in_r²SCAN": {"C_Q_MHz": -2.11, "η": 0.51}, "C_Q_MHz": {"r²SCAN": -2.2, "LAK": -2.04, "HSE06": -2.29}, "η": {"r²SCAN": 0.7, "LAK": 0.79, "HSE06": 0.68}}, {"nucleus": "¹¹⁵In of atom 14", "is": "a metal with a share of the trapped electrons", "neighbours": "O at 2.16, 2.16, 2.16 and 2.25 Å; nearest metal Zn at 2.87 Å", "from_the_defect_Å": 1.77, "in_the_perfect_film": "O at 2.09, 2.09, 2.13, 2.13 and 2.18 Å; nearest metal Zn at 2.99 Å", "moved_from_there_Å": 0.34, "s_electrons_gained_in_r²SCAN": 0.08, "in_the_perfect_film_in_r²SCAN": {"C_Q_MHz": 200, "η": 0.02}, "C_Q_MHz": {"r²SCAN": 158, "LAK": 163, "HSE06": 167}, "η": {"r²SCAN": 0.34, "LAK": 0.17, "HSE06": 0.26}}, {"nucleus": "¹¹⁵In of atom 4", "is": "a metal with a share of the trapped electrons", "neighbours": "O at 2.15, 2.16, 2.16, 2.33 and 2.37 Å; nearest metal Zn at 2.76 Å", "from_the_defect_Å": 2.1, "in_the_perfect_film": "O at 2.13, 2.15, 2.16, 2.16, 2.31 and 2.34 Å; nearest metal Zn at 2.99 Å", "moved_from_there_Å": 0.09, "s_electrons_gained_in_r²SCAN": 0.06, "in_the_perfect_film_in_r²SCAN": {"C_Q_MHz": -78, "η": 0.2}, "C_Q_MHz": {"r²SCAN": -48, "LAK": -61, "HSE06": -56}, "η": {"r²SCAN": 0.27, "LAK": 0.24, "HSE06": 0.25}}], "other_atoms_within_4_Å": {"columns": "the atom (and its neighbours), its distance from the defect in Å, C_Q in MHz in the perfect film in r²SCAN, the same here in r²SCAN, LAK and HSE06, and η here in r²SCAN", "rows": ["Zn 66 (3 O, was 4 O) 1.67 17.1 14.5 13.1 13.5 0.83", "O 92 (In2Zn2) 2.73 2.02 1.77 1.69 1.82 0.49", "Zn 38 (4 O) 2.89 -27.8 -28.4 -28.6 -29.7 0.82", "O 85 (InZn3) 2.90 1.92 -2.83 2.62 -2.87 0.94", "O 95 (In2Zn2) 3.03 1.32 1.56 1.40 1.65 0.44", "O 99 (InZn3) 3.18 2.09 2.76 2.56 2.79 0.22", "O 84 (In3Zn) 3.22 2.15 1.83 -1.68 1.98 0.98", "O 139 (In3Zn) 3.23 2.39 -2.38 2.32 -2.61 0.99", "O 115 (InZn3) 3.23 1.73 1.58 1.49 1.63 0.53", "O 72 (InZn3) 3.27 1.85 2.34 2.26 2.39 0.11", "Zn 24 (4 O, was 5 O) 3.48 -15.5 -17.4 -17.8 -17.9 0.24", "Zn 45 (4 O) 3.51 -13.4 -12.6 -12.8 -13.1 0.53", "Zn 33 (4 O) 3.55 28.9 27.5 28.0 27.7 0.49", "O 113 (Zn4) 3.56 -1.78 -0.74 -0.69 -0.78 0.54", "O 126 (In2Zn2) 3.60 -1.82 2.49 2.23 2.67 0.83", "O 125 (In2Zn) 3.63 3.81 3.48 3.24 3.66 0.18", "Zn 65 (5 O) 3.65 -19.7 -16.0 -16.4 -16.5 0.13", "In 15 (6 O) 3.66 313 273 271 287 0.45", "Zn 54 (4 O) 3.78 16.7 19.1 19.5 19.2 0.54"]}, "run_times": ["r²SCAN ground state, with core levels and field gradients, in VASP, 2 runs (155 to 156 atoms): 449 to 585 s each on 16 vCPUs (AMD EPYC).", "LAK ground state, with core levels and field gradients, in VASP (155 atoms): 474 s on 16 vCPUs (AMD EPYC).", "HSE06 ground state, with core levels and field gradients, in VASP (155 atoms): 3,174 s on 16 vCPUs (AMD EPYC)."]}